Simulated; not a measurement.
{"formula": "BP", "space_group": "F-43m", "property": "a dopant's or impurity's charge states, levels and formation energy", "of": {"defect": "Rh on B's site"}, "series": ["Guests on B's site in BP (F-43m)", "Rh on B's site in different crystals"], "results": {"r²SCAN": {"method": {"name": "r²SCAN supercell at one k-point, searched from several starting structures in PBEsol, corrected for its size, and set against HSE06's band edges, with the energies of the states that are stable or nearly so from a larger supercell of 128 atoms at four k-points", "program": "VASP 6.6.1 for the supercells and the alignment of the band edges, and our DFT code for the host's permittivities, gap in HSE06 and competing phases, with our own scripts for the search, the relaxations and the size correction", "known_error": "As it's run here, against 33 measured levels of 4d and 5d metals on a site (21 in Si or Ge), this method was 0.18 eV off on average, or 14% of the gap (35% at worst), and mostly too high, where guessing mid-gap is 26% off. Any that it didn't find in the gap (5) count as at its edge. That passed our mark. The tests of the method as it's run here weren't blind: the calculation, and our rules for which values count, were refined after results on those cases had been seen, though nothing was fitted to them. Formation energies were checked only for 8 interstitial 3d metals in Si, and were 0.43 eV (16%) from measured ones on average, and mostly too low.", "formation_energies": "They are VASP's, all lowered by 0.06 eV, which is our DFT code's difference from it on single points at a charge of +1, each with its own elements. That is because VASP's PAW files here are lighter."}, "values": {"host_band_gap_in_HSE06_eV": 1.96, "stable_charges": [2, 1, 0, -1], "transition_levels": [{"charges": "+2/+1", "above_valence_band_eV": 0.34, "below_conduction_band_eV": 1.62}, {"charges": "+1/0", "above_valence_band_eV": 0.98, "below_conduction_band_eV": 0.98}, {"charges": "0/-1", "above_valence_band_eV": 1.86, "below_conduction_band_eV": 0.1}], "formation_energy_with_fermi_level_at_valence_band_top_eV": {"+2": 2.26, "+1": 2.6, "0": 3.58, "-1": 5.44, "-2": 8.07}, "formation_energy_with_fermi_level_in_mid_gap_eV": 3.58, "growth_for_these_energies": {"favours_the_defect": "most", "chemical_potentials_from_elements_at_0_K_eV": {"Rh": -0.95, "B": -0.33}, "in_equilibrium_with": ["solid RhP₂ from the Materials Project", "solid Rh₂P from the Materials Project"]}, "unpaired_electrons": {"+2": 0, "+1": 1, "0": 0, "-1": 1}}, "bader_charges": {"method": "Bader's partition of r²SCAN's density in our DFT code, on VASP's structures and spins, in units of e. They are usually much smaller than formal charges.", "by_the_cell's_charge": {"+2": {"guest": -0.2, "atom_that_it_replaces": 0.67, "nearest_neighbours": [{"element": "P", "count": 4, "mean_charge": -0.55, "in_the_perfect_crystal": -0.67}]}, "+1": {"guest": -0.26, "atom_that_it_replaces": 0.67, "nearest_neighbours": [{"element": "P", "count": 4, "mean_charge": -0.54, "in_the_perfect_crystal": -0.67}]}, "0": {"guest": -0.28, "atom_that_it_replaces": 0.67, "nearest_neighbours": [{"element": "P", "count": 4, "mean_charge": -0.49, "in_the_perfect_crystal": -0.67}]}, "−1": {"guest": -0.36, "atom_that_it_replaces": 0.67, "nearest_neighbours": [{"element": "P", "count": 4, "mean_charge": -0.51, "in_the_perfect_crystal": -0.67}]}}}, "second_code": {"method": "Our DFT code repeated the stable states in r²SCAN as single points on VASP's structures and spins, with its own PAW files and its own energies of the elements. It then searched each for a lower electronic state, with the spin free and the atoms held. The structures, the band edges, any change in a larger supercell and any hydrogen-like estimate are taken from the first calculation, so those aren't checked.", "levels_above_valence_band": {"(+2/+1)": {"VASP_eV": 0.34, "dft_eV": 0.36, "difference_as_percent_of_the_gap": 0.7}, "(+1/0)": {"VASP_eV": 0.98, "dft_eV": 0.97, "difference_as_percent_of_the_gap": -0.4}, "(0/−1)": {"VASP_eV": 1.86, "dft_eV": 1.84, "difference_as_percent_of_the_gap": -0.8}}, "formation_energy_from_the_elements_in_mid_gap": {"VASP_eV": 3.03, "dft_eV": 2.97, "difference_as_percent": -2.0}, "search_by_charge": {"+2": "It found no state more than 0.05 eV lower.", "+1": "It found no state more than 0.05 eV lower.", "0": "It found no state more than 0.05 eV lower.", "−1": "It found no state more than 0.05 eV lower."}}, "g0w0": {"method": "Our DFT code ran G₀W₀ from r²SCAN, without spin–orbit coupling, on the host's own cell, with a k-mesh of 5×5×5, and on the defect's closed shells, with the supercell's 54 sites and one k-point. A closed shell's quasiparticle gives the level with the atoms held, and our own code corrects that for the cell's size, taking its charge as a point. VASP's energy of the relaxation that follows is added where an electron leaves, and subtracted where one arrives. A level that takes several electrons at once is the mean of its steps. These levels weren't converged in the cell's size or checked against measurements, and a d or f level can depend strongly on the functional from which G₀W₀ starts.", "levels": {"(+2/+1)": {"r²SCAN's_level_as_percent_of_HSE06's_gap": 17, "G₀W₀'s_level_above_its_valence_band_eV": 0.24, "as_percent_of_its_gap": 11, "steps": [{"from_charge": 2, "to_charge": 1, "G₀W₀'s_level_with_the_atoms_held_eV": 0.24, "r²SCAN's_relaxation_energy_eV": 0.23, "change_in_a_larger_supercell_eV": 0.23}]}, "(+1/0)": {"r²SCAN's_level_as_percent_of_HSE06's_gap": 50, "G₀W₀'s_level_above_its_valence_band_eV": 1.02, "as_percent_of_its_gap": 48, "steps": [{"from_charge": 0, "to_charge": 1, "G₀W₀'s_level_with_the_atoms_held_eV": 0.35, "r²SCAN's_relaxation_energy_eV": 0.32, "change_in_a_larger_supercell_eV": 0.36}]}, "(0/−1)": {"r²SCAN's_level_as_percent_of_HSE06's_gap": 95, "G₀W₀'s_level_above_its_valence_band_eV": 1.87, "as_percent_of_its_gap": 87, "steps": [{"from_charge": 0, "to_charge": -1, "G₀W₀'s_level_with_the_atoms_held_eV": 2.08, "r²SCAN's_relaxation_energy_eV": 0.1, "change_in_a_larger_supercell_eV": -0.11}]}}}}, "HSE06": {"method": {"name": "HSE06 supercell at one k-point, with the atoms relaxed from where r²SCAN left them after a search in PBEsol, and corrected for its size, with r²SCAN's changes of energy in a larger supercell of 128 atoms at four k-points", "program": "Our DFT code, after the semilocal runs in VASP 6.6.1, with our own scripts for the search, the relaxations and the size correction", "known_error": "As it's run here, against 33 measured levels of 4d and 5d metals on a site (21 in Si or Ge), this method was 0.12 eV off on average, or 10% of the gap (32% at worst), and mostly too high, where guessing mid-gap is 26% off. Any that it didn't find in the gap (6) count as at its edge. That passed our mark. The tests of the method as it's run here weren't blind: the calculation, and our rules for which values count, were refined after results on those cases had been seen, though nothing was fitted to them."}, "values": {"host_band_gap_eV": 1.96, "stable_charges": [2, 1, 0, -1], "transition_levels": [{"charges": "+2/+1", "above_valence_band_eV": 0.23, "below_conduction_band_eV": 1.73}, {"charges": "+1/0", "above_valence_band_eV": 0.81, "below_conduction_band_eV": 1.15}, {"charges": "0/-1", "above_valence_band_eV": 1.78, "below_conduction_band_eV": 0.18}], "capture_of_a_carrier": {"check_of_the_relaxation_energy": {"method": "r²SCAN in VASP, on its own structures, corrected for each cell's size", "in_the_first_supercell_at_one_k_point_eV": 0.32, "in_128_atoms_with_four_k_points_eV": 0.1, "note": "If the defect's level is nearly degenerate, those four can hide a real Jahn–Teller distortion, and that cell's value may itself be too low."}, "doubt": "In r²SCAN a larger supercell with four k-points makes the relaxation energy 69% lower. If the defect's level is nearly degenerate, those four can hide a real Jahn–Teller distortion, and that cell's value may itself be too low. Neither cell's value is known to be right. This capture's own is the first cell's, so it and the distance, Huang–Rhys factor, barrier and emission that go with it can't be trusted. The zero-phonon line doesn't depend on it.", "charge_before": 1, "captures": "electron", "zero_phonon_line_eV": 1.15, "relaxation_energy_eV": 0.35, "mean_phonon_energy_meV": 42, "huang_rhys_factor": null, "classical_barrier_to_nonradiative_capture_eV": null, "emission_peak_if_radiative_eV": null, "emission_width_at_300_K_eV": null}}}, "DD-RSH-CAM": {"method": {"name": "DD-RSH-CAM supercell at one k-point, with the atoms relaxed from where r²SCAN left them after a search in PBEsol, and corrected for its size, with r²SCAN's changes of energy in a larger supercell of 128 atoms at four k-points", "program": "Our DFT code, after the semilocal runs in VASP 6.6.1, with our own scripts for the search, the relaxations and the size correction", "known_error": "As it's run here, against 31 measured levels of 4d and 5d metals on a site (21 in Si or Ge), this method was 0.17 eV off on average, or 13% of the gap (32% at worst), and mostly too high, where guessing mid-gap is 25% off. Any that it didn't find in the gap (6) count as at its edge. That passed our mark. It gave no value for 2 more. The tests of the method as it's run here weren't blind: the calculation, and our rules for which values count, were refined after results on those cases had been seen, though nothing was fitted to them."}, "values": {"host_band_gap_eV": 1.95, "stable_charges": [2, 1, 0, -1], "transition_levels": [{"charges": "+2/+1", "above_valence_band_eV": 0.28, "below_conduction_band_eV": 1.68}, {"charges": "+1/0", "above_valence_band_eV": 0.85, "below_conduction_band_eV": 1.1}, {"charges": "0/-1", "above_valence_band_eV": 1.8, "below_conduction_band_eV": 0.15}], "capture_of_a_carrier": {"check_of_the_relaxation_energy": {"method": "r²SCAN in VASP, on its own structures, corrected for each cell's size", "in_the_first_supercell_at_one_k_point_eV": 0.32, "in_128_atoms_with_four_k_points_eV": 0.1, "note": "If the defect's level is nearly degenerate, those four can hide a real Jahn–Teller distortion, and that cell's value may itself be too low."}, "doubt": "In r²SCAN a larger supercell with four k-points makes the relaxation energy 69% lower. If the defect's level is nearly degenerate, those four can hide a real Jahn–Teller distortion, and that cell's value may itself be too low. Neither cell's value is known to be right. This capture's own is the first cell's, so it and the distance, Huang–Rhys factor, barrier and emission that go with it can't be trusted. The zero-phonon line doesn't depend on it.", "charge_before": 1, "captures": "electron", "zero_phonon_line_eV": 1.1, "relaxation_energy_eV": 0.34, "mean_phonon_energy_meV": 39, "huang_rhys_factor": null, "classical_barrier_to_nonradiative_capture_eV": null, "emission_peak_if_radiative_eV": null, "emission_width_at_300_K_eV": null}}}}, "formation_energy_from_the_elements_in_mid_gap": {"about": "The guest comes from its element at 0 K, and any atom that it replaces returns to its own, so no compound limits their chemical potentials. The Fermi level is in the middle of HSE06's gap, and each method has its own lowest charge there. The elements have r²SCAN's structures and magnetic orders in each method, but for weak moments and moves worth under 0.05 eV, and any change that r²SCAN found in a larger supercell is added in each. Unless it's noted otherwise, the r²SCAN and rev-vdW-DF2 values are VASP's, shifted by our DFT code's difference from it on single points in r²SCAN. The HSE06 value comes from the same code and supercells as its levels, with no dispersion forces. The rev-vdW-DF2 value comes from single points in VASP on r²SCAN's structures and spins, at each charge within 0.5 eV of the lowest in r²SCAN. HSE06's and rev-vdW-DF2's formation energies haven't been checked against measurements. The charge in mid-gap is +1 in r²SCAN, 0 in HSE06, 0 in rev-vdW-DF2. HSE06's value rests on elemental Rh, and a hybrid is poorly suited to a metal with partly filled d bands.", "r²SCAN": {"program": "VASP, shifted towards our DFT code", "charge": 1, "energy_eV": 2.97}, "HSE06": {"program": "our DFT code", "charge": 0, "energy_eV": 2.68, "by_charge_with_fermi_level_at_valence_band_top_eV": {"+2": 1.64, "+1": 1.87, "0": 2.68, "−1": 4.46}}, "rev-vdW-DF2": {"program": "VASP, shifted towards our DFT code", "charge": 0, "energy_eV": 3.07}, "agreement": {"on_the_sign": "they agree", "spread_eV": 0.39, "spread_as_percent_of_the_mean_size": 13}}, "explaining_quantities": {"about": "These are for the first supercell, and the charges that came out stable, except those whose energy is only an estimate. Each functional relaxes from the last one's structure, and stops once it's predicted to gain under 8 meV more (16 in r²SCAN, after its first step), so distances may be a few hundredths of an Å off its own minimum, or still the last one's. One k-point can split bonds that should be equal, by as much as 6% for a soft centre in a narrow gap, and so a splitting of that size doesn't show a real distortion. A guest's move off its site may be false too. Orbitals are Kohn–Sham ones at the supercell's one k-point, which misses the band edges, and count from that functional's own valence-band top with no correction for the cell's charge, so they aren't transition levels. The nearest atoms needn't all be bonded.", "host_band_edges_on_r²SCAN's_structure_with_the_mean_potentials_aligned": {"r²SCAN": {"valence_band_top_eV": 0.0, "conduction_band_bottom_eV": 1.44}, "HSE06": {"valence_band_top_eV": -0.38, "conduction_band_bottom_eV": 1.58}}, "host_static_permittivity_in_r²SCAN_principal_values": [8.8, 8.8, 8.8], "r²SCAN": {"moments_and_shares": "within VASP's atomic spheres", "nearest_atoms_of_the_replaced_atom_Å": {"P": [1.96, 1.96, 1.97, 1.97]}, "by_charge": {"+2": {"no_atom_moved_in_this_functional": true, "nearest_atoms_Å": {"P": [2.19, 2.19, 2.2, 2.2]}, "guest_off_its_site_Å": 0.09, "largest_move_of_a_host_atom_Å": 0.28, "the_cell's_moment_μB": 0, "highest_filled_orbital": {"eV": -0.63, "percent_on_the_guest": 6}, "lowest_empty_orbital": {"eV": 0.52, "percent_on_the_guest": 47}}, "+1": {"no_atom_moved_in_this_functional": true, "nearest_atoms_Å": {"P": [2.18, 2.18, 2.19, 2.19]}, "guest_off_its_site_Å": 0.1, "largest_move_of_a_host_atom_Å": 0.28, "the_cell's_moment_μB": 1, "moment_on_the_guest_μB": 0.29, "highest_filled_orbital": {"eV": 0.12, "percent_on_the_guest": 41}, "lowest_empty_orbital": {"eV": 0.73, "percent_on_the_guest": 45}}, "0": {"no_atom_moved_in_this_functional": true, "nearest_atoms_Å": {"P": [2.14, 2.2, 2.2]}, "guest_off_its_site_Å": 0.32, "largest_move_of_a_host_atom_Å": 0.36, "the_cell's_moment_μB": 0, "highest_filled_orbital": {"eV": 0.18, "percent_on_the_guest": 38}, "lowest_empty_orbital": {"eV": 1.46, "percent_on_the_guest": 40}}, "-1": {"nearest_atoms_Å": {"P": [2.16, 2.16, 2.17, 2.19]}, "guest_off_its_site_Å": 0.29, "largest_move_of_a_host_atom_Å": 0.35, "the_cell's_moment_μB": 1, "moment_on_the_guest_μB": 0.26, "highest_filled_orbital": {"eV": 1.33, "percent_on_the_guest": 42}, "lowest_empty_orbital": {"eV": 1.72, "percent_on_the_guest": 41}}}}, "HSE06": {"moments_and_shares": "Hirshfeld's and Voronoi's, in our DFT code", "nearest_atoms_of_the_replaced_atom_Å": {"P": [1.96, 1.96, 1.97, 1.97]}, "by_charge": {"+2": {"no_atom_moved_in_this_functional": true, "nearest_atoms_Å": {"P": [2.19, 2.19, 2.2, 2.2]}, "guest_off_its_site_Å": 0.09, "largest_move_of_a_host_atom_Å": 0.28, "the_cell's_moment_μB": 0, "highest_filled_orbital": {"eV": -0.68, "percent_on_the_guest": 3}, "lowest_empty_orbital": {"eV": 1.08, "percent_on_the_guest": 29}}, "+1": {"no_atom_moved_in_this_functional": true, "nearest_atoms_Å": {"P": [2.18, 2.18, 2.19, 2.19]}, "guest_off_its_site_Å": 0.1, "largest_move_of_a_host_atom_Å": 0.28, "the_cell's_moment_μB": 1, "moment_on_the_guest_μB": 0.31, "highest_filled_orbital": {"eV": 0.1, "percent_on_the_guest": 23}, "lowest_empty_orbital": {"eV": 1.25, "percent_on_the_guest": 26}}, "0": {"nearest_atoms_Å": {"P": [2.13, 2.13, 2.19, 2.19]}, "guest_off_its_site_Å": 0.32, "largest_move_of_a_host_atom_Å": 0.35, "the_cell's_moment_μB": 0, "highest_filled_orbital": {"eV": 0.11, "percent_on_the_guest": 20}, "lowest_empty_orbital": {"eV": 2.01, "percent_on_the_guest": 22}}, "-1": {"nearest_atoms_Å": {"P": [2.16, 2.18]}, "guest_off_its_site_Å": 0.3, "largest_move_of_a_host_atom_Å": 0.34, "the_cell's_moment_μB": 1, "moment_on_the_guest_μB": 0.3, "highest_filled_orbital": {"eV": 1.34, "percent_on_the_guest": 23}, "lowest_empty_orbital": {"eV": 2.25, "percent_on_the_guest": 21}}}}, "DD-RSH-CAM": {"moments_and_shares": "Hirshfeld's and Voronoi's, in our DFT code", "nearest_atoms_of_the_replaced_atom_Å": {"P": [1.96, 1.96, 1.97, 1.97]}, "by_charge": {"+2": {"nearest_atoms_Å": {"P": [2.17, 2.18, 2.2, 2.2]}, "guest_off_its_site_Å": 0.1, "largest_move_of_a_host_atom_Å": 0.27, "the_cell's_moment_μB": 0, "highest_filled_orbital": {"eV": -0.68, "percent_on_the_guest": 3}, "lowest_empty_orbital": {"eV": 1.18, "percent_on_the_guest": 28}}, "+1": {"nearest_atoms_Å": {"P": [2.17, 2.17, 2.17, 2.17]}, "guest_off_its_site_Å": 0.1, "largest_move_of_a_host_atom_Å": 0.26, "the_cell's_moment_μB": 1, "moment_on_the_guest_μB": 0.32, "highest_filled_orbital": {"eV": 0.08, "percent_on_the_guest": 22}, "lowest_empty_orbital": {"eV": 1.33, "percent_on_the_guest": 26}}, "0": {"nearest_atoms_Å": {"P": [2.13, 2.13, 2.18, 2.18]}, "guest_off_its_site_Å": 0.32, "largest_move_of_a_host_atom_Å": 0.34, "the_cell's_moment_μB": 0, "highest_filled_orbital": {"eV": 0.1, "percent_on_the_guest": 19}, "lowest_empty_orbital": {"eV": 2.08, "percent_on_the_guest": 20}}, "-1": {"nearest_atoms_Å": {"P": [2.16, 2.17]}, "guest_off_its_site_Å": 0.3, "largest_move_of_a_host_atom_Å": 0.34, "the_cell's_moment_μB": 1, "moment_on_the_guest_μB": 0.3, "highest_filled_orbital": {"eV": 1.3, "percent_on_the_guest": 22}, "lowest_empty_orbital": {"eV": 2.3, "percent_on_the_guest": 19}}}}}, "structure": {"host": {"relaxed_in": "r²SCAN", "relaxed_by": "our DFT code", "cell": {"a": 4.536}, "sites": [["B", "4a", 0, 0, 0], ["P", "4c", 0.25, 0.25, 0.25]], "starting_structure": "a measured one from the Crystallography Open Database"}, "defect_in_r²SCAN": {"supercell_vectors_Å": [[-6.804, 0.0, 6.804], [0.0, 6.804, 6.804], [-6.804, 6.804, 0.0]], "the_16_nearest_atoms_from_the_guest_by_charge_Å": {"+2": [["P", -1.29, -1.3, 1.19], ["P", 1.3, 1.3, 1.19], ["P", 1.24, -1.24, -1.34], ["P", -1.24, 1.24, -1.34], ["B", -2.3, 0.03, 2.2], ["B", 2.3, -0.03, 2.2], ["B", -0.02, 2.3, 2.2], ["B", 0.02, -2.3, 2.2], ["B", -2.29, 2.28, -0.09], ["B", 2.28, -2.29, -0.09], ["B", 2.29, 2.29, -0.13], ["B", -2.3, -2.3, -0.13], ["B", 0.02, 2.27, -2.37], ["B", -0.02, -2.27, -2.37], ["B", -2.27, -0.03, -2.37], ["B", 2.27, 0.03, -2.37]], "+1": [["P", -1.31, 1.32, -1.14], ["P", 1.31, -1.32, -1.14], ["P", 1.23, 1.23, 1.32], ["P", -1.23, -1.23, 1.32], ["B", -2.29, -0.01, -2.17], ["B", 2.29, 0.0, -2.17], ["B", 0.0, 2.29, -2.18], ["B", 0.0, -2.3, -2.18], ["B", -2.28, -2.28, 0.07], ["B", 2.28, 2.28, 0.07], ["B", -2.31, 2.31, 0.12], ["B", 2.31, -2.31, 0.12], ["B", -2.28, 0.02, 2.38], ["B", -0.01, 2.28, 2.38], ["B", 2.28, -0.02, 2.38], ["B", 0.01, -2.28, 2.38]], "0": [["P", 1.38, -1.39, -0.88], ["P", -1.38, 1.39, -0.89], ["P", -1.16, -1.17, 1.46], ["P", 1.17, 1.16, 1.46], ["B", -2.3, 0.02, -1.95], ["B", 2.31, -0.03, -1.95], ["B", -0.03, 2.31, -1.95], ["B", 0.04, -2.32, -1.95], ["B", -2.26, -2.27, 0.29], ["B", 2.27, 2.27, 0.29], ["B", -2.34, 2.35, 0.36], ["B", 2.35, -2.35, 0.36], ["B", 0.0, 2.26, 2.57], ["B", -2.25, 0.0, 2.57], ["B", 0.0, -2.26, 2.57], ["B", 2.26, 0.0, 2.57]], "-1": [["P", 1.36, -1.37, -0.97], ["P", -1.35, 1.38, -0.97], ["P", -1.13, -1.14, 1.46], ["P", 1.15, 1.16, 1.46], ["B", -2.3, 0.03, -2.0], ["B", 0.03, -2.31, -2.0], ["B", 2.31, -0.02, -2.0], ["B", -0.02, 2.32, -2.0], ["B", -2.25, -2.26, 0.28], ["B", 2.26, 2.27, 0.28], ["B", -2.32, 2.33, 0.31], ["B", 2.33, -2.32, 0.3], ["B", -2.25, 0.0, 2.55], ["B", 0.0, -2.25, 2.55], ["B", 2.26, 0.01, 2.55], ["B", 0.01, 2.26, 2.56]]}}}, "notes": {"on all the methods": ["Charges from +2 to −2 were calculated, in a supercell of 54 atoms whose images lie 9.6 Å apart. There, at one mean-value k-point, away from Γ, VASP relaxed 34 defect structures with PBEsol, and then, with r²SCAN, the best at each charge that the defect held. A relaxation stops, often at its first step in the second functional, once it is predicted to gain under 4 meV more in the first or 8 meV in the second (16 after its first step), and that gain is counted. One that runs out of steps may have up to 50 meV left. The size correction (after Kumagai and Oba) uses a static permittivity of 8.8. Of the structures in PBEsol, 16 began from random distortions, at charges of +2, +1, 0 and −1. Where PBEsol left other forms near the best there, the lowest few were relaxed in r²SCAN too. That stage found no clearly lower state that is counted.", "An electron that might trap itself beside it wasn't sought.", "Only the nearest neighbours are listed, so longer bonds may be left out.", "Every value leaves out spin–orbit coupling, which in r²SCAN hardly changes the host's gap.", "The host was relaxed with its symmetry kept. On a coarser k-mesh that both codes took, VASP's gap with the supercell's PAW files differs from our DFT code's in HSE06 by −0.009 eV (−0.5%), and in DD-RSH-CAM by +0.012 eV (+0.6%).", "DD-RSH-CAM's share of exact exchange comes from the electronic permittivity in r²SCAN, and wasn't made self-consistent. Fitted to the screening in the random-phase approximation on r²SCAN's bands, its inverse range is 1.42 Å⁻¹.", "The search can still miss a lower structure. In 91 settled defects of a random sample, twelve further random starting structures at each charge that they held lowered the least energy at some Fermi level by over 0.1 eV in 11, in r²SCAN's first supercell. The median of those falls was 0.4 eV (17% of the gap), and the largest 1.9 eV. Counting unstable charges too, 27 of 424 states fell by over 0.1 eV. This record's values include no such further random structures.", "To scale any error here, 0.1 eV is 5.1% of this crystal's gap in HSE06. The tests and other runs of ours that the methods' notes cite mostly used earlier builds of the programs."], "on r²SCAN": ["Aligned by the mean electrostatic potential, HSE06's valence-band top lies 0.38 eV below r²SCAN's, and its conduction-band bottom 0.14 eV above r²SCAN's, whose gap is 1.44 eV with the supercell's settings. Unless it is said below, a deep level stays put while those edges move, so its depth changes by that edge's shift.", "With r²SCAN, VASP also relaxed the states that are stable or nearly so in a larger supercell, of 128 atoms whose images lie 12.8 Å apart, and corrected them likewise. That changed their energies by −0.11 eV at +2, +0.11 eV at +1, +0.39 eV at +1 with the hole trapped, +0.47 eV at 0 and +0.36 eV at −1. In that cell they and the perfect crystal were last relaxed with four k-points in place of one, which by itself changed their energies by up to 0.40 eV, except that a state with a trapped or a widely spread carrier kept one, and takes that change from a state without it. The results include those changes, while the structures and the relaxation that follows a capture are the first cell's. Any other charge takes the change of the nearest one that was repeated without a trapped carrier. Counting from the valence-band top, the first cell alone gave (+2/+1) at 0.11 eV; (+1/0) at 0.62 eV. A still larger cell might move (+2/+1), (+1/0), (0/−1) and the formation energy by up to as much again, either way.", "At a charge of 0, it has 4 P at 2.14 to 2.20 Å, where B had 4 P at 1.96 Å, and lies 0.3 Å off the site. At a charge of −1, with one unpaired electron and 42% of the atoms' spin on one Rh, it has 4 P at 2.16 to 2.19 Å, where B had 4 P at 1.96 Å, and lies 0.3 Å off the site. At a charge of +1, with one unpaired electron and 43% of the atoms' spin on one Rh, it has 4 P at 2.18 Å, where B had 4 P at 1.96 Å. At a charge of +2, it has 4 P at 2.20 Å, where B had 4 P at 1.96 Å.", "At a charge of 0 the defect can capture a hole from the valence-band top, which frees 0.98 eV. The atoms then move, by 2.6 amu^½ Å in mass-weighted distance, and give 0.32 eV to phonons, so the emission peaks at 0.66 eV. By the forces that set off that motion, the phonons' mean energy is 38 meV, and so the Huang–Rhys factor is 8.3. That makes the band 0.26 eV wide at half its height in the cold, and 0.33 eV at 300 K. The two states' parabolas cross 0.34 eV up, which is the classical barrier to capture without light. Any error in HSE06's gap passes into these energies. Stiff modes rule the phonons' mean energy, so the Huang–Rhys factor is a lower bound. This isn't the light of a transition within Rh's own d or f shells, which wasn't calculated. In our tests of an earlier version of this method in GaN, emission peaks were 0.15 to 0.9 eV too low, or 4 to 26% of its gap.", "Where Rh has a partly filled d or f shell, its levels are less sure, since r²SCAN misplaces such a shell.", "At a charge of −2, where it isn't stable, the last carriers may be the band's own, which only so small a cell holds near the defect. The level (+2/+1) lies inside r²SCAN's own valence band, and would leave the gap if it moved with that edge to HSE06's. The level (0/−1) lies inside r²SCAN's own conduction band, and would leave the gap if it moved with that edge to HSE06's. The level (0/−1) lies so near the conduction-band bottom that the charge −1 may not be stable.", "The chemical potentials rest on energies at 0 K in r²SCAN, by our DFT code, of the elements, the host and any competing phases, each relaxed within its symmetry and searched for lower magnetic states in small cells. Those phases were picked from lists of known and predicted crystals by earlier calculations and learned potentials' estimates, so one may have been missed. Unmeasured cells that seem to be only the host with a little of the guest weren't counted.", "At a charge of 0 the larger supercell changed the energy by far more than is usual, so the two cells may have relaxed to different structures, and the energies and levels there are less sure."], "on HSE06": ["Our DFT code then relaxed the perfect cell and six of the defect's structures in HSE06, on the same lattice. The perfect cell's atoms hardly moved. The valence-band top is the perfect cell's highest level, moved by HSE06's step from its k-point to the true top, and the gap of 2.0 eV is HSE06's by our DFT code.", "At each structure's end our DFT code searched for a lower electronic state, with the net spin free. The atoms were held in that search, so it can miss a state that is lower only once they have moved. For the states that count it found none more than 0.03 eV lower.", "With r²SCAN, VASP also relaxed the states that are stable or nearly so in a larger supercell, of 128 atoms whose images lie 12.8 Å apart, and corrected them likewise. That changed their energies by −0.11 eV at +2, +0.11 eV at +1, +0.47 eV at 0 and +0.36 eV at −1. In that cell they and the perfect crystal were last relaxed with four k-points in place of one, which by itself changed their energies by up to 0.40 eV, except that a state with a trapped or a widely spread carrier kept one, and takes that change from a state without it. HSE06 wasn't run in that cell, and its energies at those charges are given the same changes. A still larger cell might move a level by up to as much again, either way. Any other charge takes the change of the nearest one that was repeated without a trapped carrier. Where its own hole is spread and not trapped, that state takes the change of the one without it.", "As the Fermi level rises through the gap, the defect's charge goes from +2 to +1, then 0, then −1. (+2/+1) lies 0.23 eV above the valence-band top and 1.73 eV below the conduction-band bottom. (+1/0) lies 0.81 eV above the valence-band top and 1.15 eV below the conduction-band bottom. (0/−1) lies 1.78 eV above the valence-band top and 0.18 eV below the conduction-band bottom.", "Counting from the valence-band top, the study from r²SCAN's energies, in the same gap, has (+2/+1) at 0.34 eV; (+1/0) at 0.98 eV; (0/−1) at 1.86 eV.", "At a charge of 0, it has 4 P at 2.13 to 2.19 Å, where B had 4 P at 1.96 Å, and lies 0.3 Å off the site. At a charge of +1, with one unpaired electron and 59% of the atoms' spin on one Rh and two P, it has 4 P at 2.18 Å, where B had 4 P at 1.96 Å. At a charge of +2, it has 4 P at 2.20 Å, where B had 4 P at 1.96 Å.", "The defect's own relaxation in HSE06 gained 0.00 eV at +2, 0.00 eV at +1, 0.00 eV at 0, 0.01 eV at −1 and 0.01 eV at −2.", "At a charge of +1 the defect can capture an electron from the conduction-band bottom, which frees 1.15 eV. The atoms then move, by 2.6 amu^½ Å in mass-weighted distance, and give 0.35 eV to phonons. By the forces that set off that motion, the phonons' mean energy is 42 meV. Any error in HSE06's gap passes into these energies. This isn't the light of a transition within Rh's own d or f shells, which wasn't calculated. This hybrid's light, as it's calculated here, wasn't checked against measurement. In r²SCAN a larger supercell with four k-points makes the relaxation energy 69% lower. If the defect's level is nearly degenerate, those four can hide a real Jahn–Teller distortion, and that cell's value may itself be too low. Neither cell's value is known to be right. This capture's own is the first cell's, so it and the distance, Huang–Rhys factor, barrier and emission that go with it can't be trusted. The zero-phonon line doesn't depend on it.", "Where Rh has a partly filled d or f shell, its levels are less sure, since its starting structures and spins come from semilocal functionals, and a hybrid too can misplace such a shell. That near the valence-band top, and at so high a charge, (+2/+1) may not lie in the gap at all, given the error of the correction for the cell's size.", "At a charge of 0 the larger supercell changed the energy by far more than is usual, so the two cells may have relaxed to different structures, and the energies and levels there are less sure. The capture's numbers may then be far off, since its energy includes that change, and its relaxation is the first cell's."], "on DD-RSH-CAM": ["Our DFT code then relaxed the perfect cell and six of the defect's structures in DD-RSH-CAM, on the same lattice. The perfect cell's atoms hardly moved. The valence-band top is the perfect cell's highest level, moved by DD-RSH-CAM's step from its k-point to the true top, and the gap of 2.0 eV is DD-RSH-CAM's by our DFT code. DD-RSH-CAM's share of exact exchange falls from 100% at short range to 11% at long range, which is the inverse of the crystal's electronic permittivity, and is half way between at 0.3 Å.", "At each structure's end our DFT code searched for a lower electronic state, with the net spin free. The atoms were held in that search, so it can miss a state that is lower only once they have moved. For the states that count it found none more than 0.03 eV lower.", "With r²SCAN, VASP also relaxed the states that are stable or nearly so in a larger supercell, of 128 atoms whose images lie 12.8 Å apart, and corrected them likewise. That changed their energies by −0.11 eV at +2, +0.11 eV at +1, +0.47 eV at 0 and +0.36 eV at −1. In that cell they and the perfect crystal were last relaxed with four k-points in place of one, which by itself changed their energies by up to 0.40 eV, except that a state with a trapped or a widely spread carrier kept one, and takes that change from a state without it. DD-RSH-CAM wasn't run in that cell, and its energies at those charges are given the same changes. A still larger cell might move a level by up to as much again, either way. Any other charge takes the change of the nearest one that was repeated without a trapped carrier. Where its own hole is spread and not trapped, that state takes the change of the one without it.", "As the Fermi level rises through the gap, the defect's charge goes from +2 to +1, then 0, then −1. (+2/+1) lies 0.28 eV above the valence-band top and 1.68 eV below the conduction-band bottom. (+1/0) lies 0.85 eV above the valence-band top and 1.10 eV below the conduction-band bottom. (0/−1) lies 1.80 eV above the valence-band top and 0.15 eV below the conduction-band bottom.", "Counting from the valence-band top, the study from r²SCAN's energies, in HSE06's gap of 2.0 eV, has (+2/+1) at 0.34 eV; (+1/0) at 0.98 eV; (0/−1) at 1.86 eV. That puts (+2/+1) 1.62 eV, (+1/0) 0.98 eV and (0/−1) 0.10 eV below HSE06's conduction-band bottom.", "At a charge of 0, it has 4 P at 2.13 to 2.18 Å, where B had 4 P at 1.96 Å, and lies 0.3 Å off the site. At a charge of +1, with one unpaired electron and 59% of the atoms' spin on one Rh and two P, it has 4 P at 2.17 Å, where B had 4 P at 1.96 Å. At a charge of +2, it has 4 P at 2.17 to 2.20 Å, where B had 4 P at 1.96 Å.", "The defect's own relaxation in DD-RSH-CAM gained 0.00 eV at +2, 0.00 eV at +1, 0.01 eV at 0, 0.01 eV at −1 and 0.01 eV at −2.", "At a charge of +1 the defect can capture an electron from the conduction-band bottom, which frees 1.10 eV. The atoms then move, by 2.6 amu^½ Å in mass-weighted distance, and give 0.34 eV to phonons. By the forces that set off that motion, the phonons' mean energy is 39 meV. Any error in DD-RSH-CAM's gap passes into these energies. This isn't the light of a transition within Rh's own d or f shells, which wasn't calculated. This hybrid's light, as it's calculated here, wasn't checked against measurement. In r²SCAN a larger supercell with four k-points makes the relaxation energy 69% lower. If the defect's level is nearly degenerate, those four can hide a real Jahn–Teller distortion, and that cell's value may itself be too low. Neither cell's value is known to be right. This capture's own is the first cell's, so it and the distance, Huang–Rhys factor, barrier and emission that go with it can't be trusted. The zero-phonon line doesn't depend on it.", "Where Rh has a partly filled d or f shell, its levels are less sure, since its starting structures and spins come from semilocal functionals, and a hybrid too can misplace such a shell. That near the valence-band top, and at so high a charge, (+2/+1) may not lie in the gap at all, given the error of the correction for the cell's size.", "At a charge of 0 the larger supercell changed the energy by far more than is usual, so the two cells may have relaxed to different structures, and the energies and levels there are less sure. The capture's numbers may then be far off, since its energy includes that change, and its relaxation is the first cell's."]}, "run_times": ["HSE06 single point, with a search for lower states, in our DFT code, 2 runs (54 atoms): 43 to 62 s each on 8 vCPUs (Intel Xeon).", "HSE06 relaxation, with a search for lower states, in our DFT code, 7 runs (54 atoms): 27 to 167 s each on 8 vCPUs (AMD EPYC, Intel Xeon).", "HSE06 band edges of the host in our DFT code (2 atoms): 5 s on 16 vCPUs (AMD EPYC).", "DD-RSH-CAM single point, with a search for lower states, in our DFT code, 2 runs (54 atoms): 61 to 73 s each on 8 vCPUs (AMD EPYC, Intel Xeon).", "DD-RSH-CAM relaxation, with a search for lower states, in our DFT code, 7 runs (54 atoms): 44 to 386 s each on 8 vCPUs (AMD EPYC, Intel Xeon).", "DD-RSH-CAM band edges of the host in our DFT code (2 atoms): 6 s on 16 vCPUs (AMD EPYC).", "HSE06 single point of a reference in our DFT code, 2 runs (1 to 12 atoms): 16 to 17 s each on 8 vCPUs (AMD EPYC).", "r²SCAN single point, with a search for lower states, in our DFT code, 5 runs (54 atoms): 26 to 83 s each on 8 vCPUs (Intel Xeon).", "r²SCAN single point of a reference in our DFT code, 2 runs (1 to 12 atoms): 4 to 5 s each on 8 vCPUs (AMD EPYC).", "G₀W₀ of the host in our DFT code (2 atoms): 14 s on 16 vCPUs (Intel Xeon).", "G₀W₀ of a doped supercell in our DFT code, 2 runs (54 atoms): 30 to 32 s each on 16 vCPUs (AMD EPYC, Intel Xeon)."]}